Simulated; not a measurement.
{"formula": "Ag2Au4Al", "space_group": "Cmmm", "property": "Mössbauer parameters", "of": {"nucleus": "197Au"}, "method": {"name": "r²SCAN", "program": "dft", "known_error": "Those of linear gold(I) were 11 to 38% too small, and those of square-planar gold(III) up to 1.9 mm/s off, most of all where the measured one is near zero."}, "notes": ["Spin–orbit coupling is left out, which can move the gradients at and beside Au. In our tests it moved some heavy elements' by next to nothing, and Bi's in Bi₂Se₃ by over half."], "caution": "Some of these results are doubtful; see the notes after them.", "values": {"sites": {"Au1": {"isomer_shift_mm_per_s": null, "quadrupole_splitting_mm_per_s": 0.55, "Vzz_1e21_V_per_m2": 4.9, "asymmetry": 0.64, "Vzz_axis": "along b"}, "Au2": {"isomer_shift_mm_per_s": null, "quadrupole_splitting_mm_per_s": 0.54, "Vzz_1e21_V_per_m2": 4.78, "asymmetry": 0.66, "Vzz_axis": "along b"}}}, "structure": {"cell": {"a": 2.936, "b": 28.557, "c": 2.899}, "sites": [["Ag", "4i", 0, 0.2083, 0], ["Au", "4i", 0, 0.0605, 0], ["Au", "4j", 0, 0.3628, 0.5], ["Al", "2c", 0.5, 0, 0.5]], "relaxed_in": "r²SCAN", "starting_structure": "a calculated one from the Alexandria database"}, "ground_state": {"method": "r²SCAN", "program": "dft", "energy_above_hull_meV_per_atom": 83, "magnetic_order": "none"}, "notes_on_the_results": {"notes": ["The parameters are for atoms at rest. Velocities are for the γ ray of 77.3 keV. The splitting has the sign of eQVzz, for the ground level's tabulated quadrupole moment Q of +547 mb (Stone, IAEA, INDC(NDS)-0833, 2021). A site's number counts its element's sites in the structure's order.", "At Au1 the isomer shift comes out as +1.76 mm/s.", "At Au1, a coarser mesh of k-points changes the quadrupole splitting by 0.04 mm/s.", "At Au2 the isomer shift comes out as +0.12 mm/s.", "At Au2, a coarser mesh of k-points changes the quadrupole splitting by 0.05 mm/s.", "By Löwdin's projections in the DFT code, Au1's d orbitals hold 9.66 electrons, and dxy + dx²−y² − (dxz + dyz)/2 − dz² is −0.01, with z along the axis of Vzz; Au2's d orbitals hold 9.79 electrons, and dxy + dx²−y² − (dxz + dyz)/2 − dz² is −0.01, with z along the axis of Vzz. These counts move charge from anions to cations, so they compare only between sites with like neighbours, and to about 0.03 electron. A positive imbalance makes Vzz more positive, but uneven p orbitals, which aren't counted, often outweigh it.", "The isomer shift is against a source in Pt, from the density at the nucleus by a straight line that is fitted to the measured shifts of 12 sites. It misses those by nearly a fifth of their range, so the shift isn't given as a value."]}, "run_times": {"this_property": ["r²SCAN single point with electric field gradients (7 atoms, 3,136 k-points): 2.5 min on 4 vCPUs (Intel Xeon).", "r²SCAN single point with electric field gradients on a coarser k-mesh as a check (7 atoms, 1,728 k-points): 44 s on 4 vCPUs (Intel Xeon).", "r²SCAN single point (7 atoms, 720 k-points): 44 s on 4 vCPUs (AMD EPYC).", "Together these used 16 vCPU-minutes."]}}